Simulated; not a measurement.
{"formula": "YMg5Pt6", "space_group": "P2/m", "property": "plasma frequency and Fermi velocity", "method": {"name": "r²SCAN", "program": "The DFT code and BoltzTraP2 26.3.1", "known_error": "In our tests on 28 metals, its plasma frequencies missed the measured ones by 13% in the median and were mostly too high, most of all in the magnets Fe and FeSn, at 1.7 and 2.6 times the measured."}, "notes": ["BoltzTraP2 interpolated the bands from 2249 irreducible k-points. The sums over the Fermi surface are at 300 K, without spin–orbit coupling. The plasma frequency is Drude's, unscreened. All electrons are taken to have one mean free path λ, which isn't calculated. Correlations that make electrons heavier are left out."], "values": {"plasma_frequency_eV": 5.67, "rms_fermi_velocity_1e5_m_per_s": 9.35, "resistivity_times_mean_free_path_1e-16_ohm_m2": 15.0, "lowest_plasma_frequency_eV": 4.67, "highest_plasma_frequency_eV": 7.01, "resistivity_times_mean_free_path_along_best_axis_1e-16_ohm_m2": 10.2, "resistivity_times_mean_free_path_along_worst_axis_1e-16_ohm_m2": 20.4}, "structure": {"cell": {"a": 4.699, "b": 6.077, "c": 7.024, "beta": 99.59}, "sites": [["Y", "1a", 0, 0, 0], ["Mg", "1b", 0, 0.5, 0], ["Mg", "2m", 0.3465, 0, 0.6621], ["Mg", "2n", 0.3401, 0.5, 0.6702], ["Pt", "2j", 0.5, 0.2627, 0], ["Pt", "4o", 0.1637, 0.2584, 0.3417]], "relaxed_in": "r²SCAN", "starting_structure": "a calculated one from the Alexandria database"}, "ground_state": {"method": "r²SCAN", "program": "dft", "energy_above_hull_meV_per_atom": 47, "magnetic_order": "none"}, "notes_on_the_results": {"notes": ["The plasma frequency is 7.01 eV at 24° from [101], 5.04 along [10−1] and 4.67 along b, with a root mean square of 5.67. On their own k-mesh, these sums have 0.23 states per eV and atom at the Fermi level.", "The resistivity times λ is 10.2 × 10⁻¹⁶ Ω m² at 22° from [101], 19.2 along [10−1] and 20.4 along b, with a harmonic mean of 15.0.", "The remaining notes are on the crystal's structure and ground state.", "Started from a learned potential's guess instead, DFT relaxes the crystal into another form, with space group Cmmm and 16.44 Å³ per atom, which is 4 meV per atom lower."]}, "run_times": {"this_property": ["r²SCAN single point with band energies, 9 runs (12 atoms, 250 k-points): from 16 s (bands at 115 k-points) to 35 s (bands at 750 k-points) on 16 vCPUs, summing to 3.4 min.", "BoltzTraP2, band interpolation and Boltzmann transport, 4 runs (12 atoms): from 8 s (5 bands, 115 irreducible k-points) to 36 s (6 bands, 2,249 irreducible k-points) on 4 vCPUs (AMD EPYC), summing to 63 s.", "Together these used 59 vCPU-minutes."]}}